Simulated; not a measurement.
{"material": "amorphous Y₃₈Zn₃₆Si₂₆ oxide", "family": "silicate glasses and oxynitrides", "design": {"base": "Si", "second": "Zn", "second_percent": 36, "third": "Y", "third_percent": 38, "fourth": null, "fourth_percent": 0, "nitrogen": 0}, "nominal_atomic_percent": {"O": 59.18, "Si": 10.61, "Y": 15.51, "Zn": 14.69}, "method": "One cell of this glass, which learned potentials quenched from the melt and DFT then relaxed. One cell's values scatter about the glass's. Springs kept the hot anions from pairing. So fast a quench leaves more disorder than a real glass has, and the composition may really crystallise or unmix. VASP then calculated the cells in r²SCAN+rVV10 at one k-point, without spin. A cell counts as relaxed if no force is over 0.15 eV/Å. A learned potential proposes how the ions follow a strain or a field, and directions in which it slides are pinned. That can leave one cell's modulus a fifth too high. The moduli are Voigt's averages, an upper bound. Neighbours are counted within 1.32 times the cation's usual distance to its three nearest anions, and their means are over the cations. The mean bond length averages each kind of bond's median. The formation energy is from the elements' crystals and molecules, whose runs had their own cutoff and k-meshes, with no correction. The electrons' responses are plain r²SCAN's. The spectrum is of independent electrons on a finer mesh, with the empty bands raised by HSE06's shift. Tauc's line is fitted where α is 30,000 to 200,000 per cm, and no gap is given where it ends well below the cells' lowest transitions. The index is at 633 nm, from ε∞ in a finite field, with that spectrum's dispersion.", "check_against_measurements": {"summary": "Against measurements on dense films and bulk glasses of oxides and oxynitrides, this method's mean error, and its root-mean-square error in a change, were: density 1% low and 5% (45 cases); Young's modulus 18% low and 21% (29 cases); index 1% high and 3% (34 cases); dielectric constant κ 3% low and 37% (76 cases); Tauc gap 13% low and 23% (31 cases, and 1 with no value). Over amorphous materials of all sorts, they were 1% high and 2% for 50 bond lengths, and 1% high and 13% for 53 coordination numbers. No formation energy or thermal conductivity was compared.", "properties": {"density": {"bar": "met", "least_change_taken_as_resolved": "12%"}, "Young's modulus": {"bar": "missed, with an error in a change of 21% (23% among films), against a bar of 11% and 64% for predicting no change", "least_change_taken_as_resolved": "26%"}, "refractive index": {"bar": "missed, with an error in a change of 4.1% among films, against a bar of 3.5% and 19% for predicting no change", "least_change_taken_as_resolved": "7%"}, "dielectric constant κ": {"bar": "missed, with an error in a change of 37% (45% among films), against a bar of 15% and 90% for predicting no change", "least_change_taken_as_resolved": "57%"}, "Tauc gap": {"bar": "missed, with an error in a change of 23%, against a bar of 9% and 39% for predicting no change", "least_change_taken_as_resolved": "26%"}, "mean bond length": {"bar": "missed, with an error in a change of 2.7% among films, against a bar of 2% and 22% for predicting no change", "least_change_taken_as_resolved": "4%"}, "mean coordination number": {"bar": "missed, with an error in a change of 13% (15% among films), against a bar of 10% and 69% for predicting no change", "least_change_taken_as_resolved": "17%"}}}, "atoms_in_the_cell": {"O": 59, "Si": 10, "Y": 16, "Zn": 15}, "density_g_per_cm3": 4.692, "youngs_modulus_gpa": 96.094, "mean_coordination": 5.024, "mean_bond_length_angstrom": 2.088, "formation_energy_ev_per_atom": -2.914, "bulk_modulus_gpa": 94.015, "shear_modulus_gpa": 36.135, "failures": [], "structure_from_the_learned_potential": {"cubic_cell_side_angstrom": 10.926, "positions_angstrom": {"O": [[10.835, 8.543, 5.409], [1.952, 9.29, 10.701], [0.019, 1.733, 3.764], [8.854, 3.002, 1.61], [4.19, 10.587, 2.294], [0.237, 2.2, 7.861], [7.488, 2.19, 10.389], [4.371, 2.067, 0.094], [0.95, 7.962, 7.91], [3.441, 7.192, 2.151], [3.873, 4.432, 1.331], [4.28, 8.108, 6.95], [6.249, 3.132, 1.653], [2.999, 0.307, 8.974], [9.349, 4.085, 4.905], [9.812, 8.706, 9.753], [0.45, 7.023, 2.767], [1.866, 10.359, 6.585], [8.496, 2.171, 7.637], [8.819, 8.142, 1.605], [7.332, 0.85, 1.844], [9.964, 0.518, 6.235], [0.34, 6.466, 10.908], [8.898, 6.874, 7.286], [8.849, 5.638, 2.666], [5.121, 3.357, 3.971], [9.915, 3.868, 9.549], [0.486, 4.132, 1.549], [4.101, 4.746, 6.266], [5.32, 8.621, 0.291], [3.461, 6.856, 9.902], [0.554, 5.32, 6.077], [8.074, 7.755, 4.15], [1.525, 9.668, 2.698], [9.771, 0.07, 8.751], [5.948, 3.078, 7.262], [2.0, 1.007, 1.528], [5.598, 4.331, 10.288], [6.657, 9.898, 3.659], [6.037, 5.624, 8.003], [7.939, 5.713, 10.214], [2.12, 4.223, 3.973], [7.853, 10.279, 10.639], [7.463, 1.938, 4.606], [6.563, 6.752, 2.187], [5.903, 0.093, 8.467], [2.516, 0.678, 4.06], [3.702, 9.079, 4.473], [5.225, 7.072, 4.689], [2.648, 6.848, 5.049], [9.237, 10.181, 3.689], [7.811, 9.527, 6.05], [6.836, 8.051, 8.775], [6.752, 5.124, 5.679], [5.007, 0.831, 5.478], [2.476, 2.529, 6.283], [10.199, 10.66, 0.589], [0.729, 1.998, 10.349], [1.659, 4.146, 8.995]], "Si": [[7.543, 2.231, 1.037], [2.634, 10.902, 2.582], [4.959, 3.482, 0.572], [3.955, 7.772, 5.409], [9.362, 10.229, 10.175], [9.822, 1.293, 7.642], [0.415, 3.145, 9.251], [5.639, 4.619, 6.788], [8.091, 7.084, 2.611], [8.019, 9.402, 4.422]], "Y": [[3.913, 5.196, 3.533], [5.209, 8.504, 2.659], [0.176, 8.388, 0.985], [10.012, 8.904, 7.32], [5.725, 6.576, 10.117], [2.166, 5.324, 10.848], [7.521, 3.792, 9.036], [7.38, 4.081, 3.838], [6.746, 7.379, 6.644], [6.805, 0.949, 6.694], [0.0, 2.005, 1.519], [2.691, 8.89, 8.511], [0.416, 10.464, 4.648], [5.71, 1.134, 3.323], [0.159, 5.098, 3.64], [9.681, 5.107, 0.548]], "Zn": [[1.736, 2.445, 4.422], [3.401, 8.218, 0.432], [8.594, 7.238, 9.306], [4.299, 2.688, 5.621], [2.032, 7.855, 3.37], [2.068, 1.143, 7.529], [4.757, 1.098, 9.507], [6.266, 9.639, 9.788], [8.382, 10.148, 1.752], [3.48, 10.65, 5.592], [2.025, 0.414, 10.619], [2.139, 4.428, 6.737], [9.354, 2.042, 4.748], [9.556, 5.353, 6.341], [1.065, 7.173, 6.171]]}}, "structure_relaxed_by_dft": {"cubic_cell_side_angstrom": 10.869, "positions_angstrom": {"O": [[10.786, 8.469, 5.353], [1.935, 9.25, 10.64], [0.029, 1.724, 3.731], [8.799, 3.03, 1.587], [4.182, 10.534, 2.237], [0.217, 2.203, 7.792], [7.459, 2.169, 10.31], [4.257, 2.098, 0.039], [0.958, 7.89, 7.876], [3.435, 7.139, 2.139], [3.866, 4.443, 1.325], [4.292, 8.128, 6.911], [6.179, 3.072, 1.629], [2.983, 0.278, 8.897], [9.307, 4.028, 4.911], [9.765, 8.673, 9.69], [0.459, 6.947, 2.708], [1.808, 10.288, 6.529], [8.422, 2.185, 7.557], [8.788, 8.088, 1.629], [7.328, 0.854, 1.854], [9.9, 0.488, 6.198], [0.333, 6.448, 10.821], [8.88, 6.829, 7.242], [8.812, 5.59, 2.698], [5.116, 3.35, 3.971], [9.853, 3.887, 9.466], [0.497, 4.11, 1.48], [4.051, 4.747, 6.268], [5.284, 8.574, 0.302], [3.43, 6.811, 9.842], [0.588, 5.232, 6.041], [8.026, 7.709, 4.167], [1.525, 9.616, 2.678], [9.678, 0.093, 8.704], [5.853, 3.044, 7.261], [1.988, 1.019, 1.498], [5.586, 4.302, 10.226], [6.615, 9.857, 3.658], [6.007, 5.598, 7.993], [7.892, 5.695, 10.182], [2.129, 4.195, 3.838], [7.797, 10.192, 10.611], [7.41, 1.907, 4.591], [6.523, 6.686, 2.193], [5.86, 0.08, 8.417], [2.535, 0.706, 4.018], [3.691, 9.059, 4.432], [5.232, 7.057, 4.662], [2.661, 6.82, 5.03], [9.193, 10.141, 3.69], [7.767, 9.486, 6.052], [6.798, 7.997, 8.727], [6.712, 5.079, 5.688], [4.976, 0.829, 5.457], [2.452, 2.529, 6.259], [10.16, 10.639, 0.579], [0.742, 2.026, 10.27], [1.646, 4.155, 8.905]], "Si": [[7.505, 2.219, 1.021], [2.632, 10.855, 2.544], [4.913, 3.47, 0.558], [3.959, 7.761, 5.377], [9.302, 10.187, 10.124], [9.744, 1.298, 7.584], [0.393, 3.147, 9.17], [5.582, 4.595, 6.789], [8.048, 7.033, 2.631], [7.975, 9.36, 4.422]], "Y": [[3.93, 5.191, 3.522], [5.188, 8.468, 2.625], [0.19, 8.349, 0.965], [9.989, 8.871, 7.278], [5.701, 6.54, 10.1], [2.134, 5.283, 10.848], [7.474, 3.793, 8.966], [7.34, 4.049, 3.848], [6.726, 7.324, 6.597], [6.768, 0.88, 6.651], [10.858, 1.988, 1.499], [2.704, 8.802, 8.483], [0.43, 10.401, 4.606], [5.666, 1.136, 3.304], [0.155, 5.045, 3.631], [9.615, 5.105, 0.558]], "Zn": [[1.731, 2.457, 4.409], [3.369, 8.166, 0.432], [8.558, 7.196, 9.243], [4.275, 2.684, 5.623], [2.017, 7.795, 3.358], [2.039, 1.121, 7.468], [4.724, 1.126, 9.422], [6.211, 9.58, 9.734], [8.36, 10.093, 1.765], [3.452, 10.607, 5.58], [2.03, 0.446, 10.541], [2.133, 4.392, 6.886], [9.305, 1.995, 4.737], [9.554, 5.276, 6.363], [1.068, 7.091, 6.143]]}}, "run_times": ["melt and quench on the learned potential PET-MAD-S 1.6 (with VASP's single points, to correct its pressure), 6 runs (100 to 103 atoms): 8,020 to 12,089 s each on 4 vCPUs (AMD EPYC).", "r²SCAN+rVV10 relaxation in VASP, 6 runs (100 to 103 atoms): 512 to 2,275 s each on 16 vCPUs (AMD EPYC, Intel Xeon).", "r²SCAN response to a field in VASP, 4 runs (103 atoms): 1,211 to 3,146 s each on 16 vCPUs (AMD EPYC, Intel Xeon).", "r²SCAN+rVV10 force constants in VASP, 4 runs (103 atoms): 1,315 to 1,425 s each on 16 vCPUs (AMD EPYC, Intel Xeon).", "r²SCAN+rVV10 elastic constants in VASP, 6 runs (100 to 103 atoms): 2,186 to 2,808 s each on 16 vCPUs (AMD EPYC).", "HSE06 levels in VASP, 4 runs (103 atoms): 202 to 441 s each on 16 vCPUs (AMD EPYC, Intel Xeon).", "r²SCAN optical spectrum in VASP, 4 runs (103 atoms): 821 to 1,293 s each on 16 vCPUs (AMD EPYC)."]}